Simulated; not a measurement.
{"formula": "Y3WO7", "space_group": "C222_1", "property": "dielectric response", "method": {"name": "r²SCAN+U (U = 3 eV on W) finite displacements for the vibrations and the Born charges, by forces and Berry phases, and HSE06 perturbation theory for the electronic permittivity, at 0 K, in its magnetic order", "program": "dft", "known_error": "In our tests of this method on magnetic insulators in which HSE06 gave a value, most of them with a U, the electronic permittivity was typically 5% from the measured one (12 crystals, whose mean errors reached 10%), and the static one typically 7% (15, many measured at room temperature, whose mean errors reached 21%), but no tested crystal had a moment on a 4d or 5d metal."}, "notes": ["Perturbation theory here doesn't take r²SCAN with spin, so the electronic permittivity is HSE06's, on the same structure.", "The indices and the reflectance, at normal incidence, hold well below the gap and above the vibrations, and the polarisability is by Clausius and Mossotti's relation. A single permittivity is a mean over directions, and the single index and the reflectance follow from the mean electronic permittivity. The principal indices are listed lowest first, and the birefringence is their spread.", "Tensors have x along a and y in the plane of a and b, and a Born tensor is that of the atom at its site's listed position, with a row for each direction of the field. An element's sites are numbered in the structure's order.", "The listed frequencies are harmonic, at Γ and transverse, with each degenerate set given once. Stability away from Γ wasn't calculated.", "The static permittivity is for a cell that keeps its shape, so it leaves out any part from a piezoelectric strain.", "The values leave out spin–orbit coupling.", "The remaining notes are on the crystal's structure and ground state.", "The gap in r²SCAN+U may be too narrow, but a U on Mo or W can also open a gap in a crystal that is really a metal.", "The magnetic orders were compared without spin–orbit coupling, which is strong on W, and can change which is lowest.", "r²SCAN+U can choose the wrong magnetic order, or give one to a crystal that really has none.", "A U can give moments to a compound with one d electron that really has none, as it does the metal SrVO₃, and VO₂, whose ions really pair."], "caution": "Some of these results are doubtful; see the notes after them.", "structure": {"cell": {"a": 7.409, "b": 10.46, "c": 7.416}, "sites": [["Y", "4a", 0.0027, 0, 0], ["Y", "8c", 0.2332, 0.2659, 0.7504], ["W", "4a", 0.5001, 0, 0], ["O", "4b", 0, 0.1312, 0.25], ["O", "4b", 0, 0.5736, 0.25], ["O", "4b", 0, 0.864, 0.25], ["O", "8c", 0.1972, 0.3771, 0.029], ["O", "8c", 0.1988, 0.3775, 0.4718]], "relaxed_in": "r²SCAN+U (U = 3 eV on W)", "starting_structure": "a calculated one from the Alexandria database"}, "values": {"static_permittivity": 49.9, "electronic_permittivity": 4.2, "ionic_permittivity": 45.7, "refractive_index": 2.05, "principal_refractive_indices": [2.027, 2.054, 2.067], "birefringence": 0.039, "reflectance_below_the_gap": 0.118, "electronic_polarisability_Å3_per_formula_unit": 17.7, "static_permittivity_tensor": [[106, 0, 0], [0, 25.4, 0], [0, 0, 18.1]], "electronic_permittivity_tensor": [[4.27, 0, 0], [0, 4.22, 0], [0, 0, 4.11]], "born_charges_e": [{"site": "Y1", "mean": 3.91, "tensor": [[4.08, 0, 0], [0, 3.38, -0.03], [0, 0, 4.27]]}, {"site": "Y2", "mean": 3.98, "tensor": [[3.81, -0.17, -0.02], [0.19, 4.42, 0.01], [0, 0, 3.69]]}, {"site": "W", "mean": 6.49, "tensor": [[7.2, 0, 0], [0, 6.45, 0.66], [0, 1.36, 5.82]]}, {"site": "O1", "mean": -2.6, "tensor": [[-2.89, 0, 0.01], [0, -2.45, 0], [0.01, 0, -2.48]]}, {"site": "O2", "mean": -2.58, "tensor": [[-1.63, 0, 0], [0, -1.74, 0], [0, 0, -4.38]]}, {"site": "O3", "mean": -2.68, "tensor": [[-2.84, 0, 0.01], [0, -2.78, 0], [0.01, 0, -2.4]]}, {"site": "O4", "mean": -2.62, "tensor": [[-2.87, 1.13, -0.21], [1.15, -2.94, 0.16], [-0.37, 0.32, -2.06]]}, {"site": "O5", "mean": -2.62, "tensor": [[-2.9, 1.09, 0.2], [1.1, -2.91, -0.15], [0.37, -0.31, -2.05]]}], "infrared_active_frequencies_cm-1": [43, 99, 99, 104, 122, 128, 138, 147, 153, 165, 174, 179, 185, 194, 204, 215, 232, 233, 243, 257, 278, 280, 293, 308, 317, 322, 335, 354, 358, 360, 379, 394, 401, 408, 440, 450, 482, 488, 490, 491, 497, 500, 505, 586, 618, 653, 655, 657, 836], "permittivity_that_each_adds": [28.0, 0.0, 0.08, 0.0, 0.05, 0.02, 2.34, 0.03, 0.0, 0.02, 4.01, 0.48, 1.19, 0.02, 0.07, 0.04, 0.02, 0.0, 0.16, 0.0, 0.0, 3.32, 0.26, 0.1, 1.64, 0.0, 0.88, 0.0, 0.03, 0.34, 1.12, 0.0, 0.0, 0.1, 0.37, 0.0, 0.1, 0.02, 0.24, 0.13, 0.0, 0.13, 0.0, 0.13, 0.11, 0.09, 0.0, 0.0, 0.0], "other_optical_frequencies_cm-1": [13, 104, 150, 174, 242, 318, 329, 347, 348, 406, 445, 544, 563, 775], "highest_polar_longitudinal_frequency_cm-1": 836}, "ground_state": {"method": "r²SCAN+U", "program": "dft", "energy_above_hull_meV_per_atom": 15, "magnetic_order": "ferromagnetic", "kind_of_order_is_decided_in_this_method": false}, "notes_on_the_results": {"notes": ["Of the 45.7 that the ions add to the mean permittivity, 28.0 comes from the vibration at 43 cm⁻¹ (kinetic energy 85% Y and 12% O) and 4.01 from that at 174 cm⁻¹ (73% O and 25% Y). The polar vibrations' mean frequency, weighted by what each adds and taken over inverse squares, is 54 cm⁻¹.", "The lowest optical vibration's kinetic energy is 92% Y, and the highest one's 99% O.", "The lowest frequency is too near zero to tell whether the crystal would distort, since for such a vibration a real one under 20 cm⁻¹ can't be told from an imaginary one.", "Where the gap without exact exchange is narrow or closed, as it is here, HSE06's electronic permittivity can be far off.", "For comparison, the crystal was relaxed again and calculated wholly in PBEsol, with a U of 6.2 eV on W. Its volume there is 1.4% smaller. That gives a mean electronic permittivity of 4.70 and a static one of 46.9, with the lowest vibration at 20 cm⁻¹. That relaxation, and any run in PBEsol with phonons or Berry phases, count in this record's times, but not in its values.", "The remaining notes are on the crystal's structure and ground state.", "The crystal's structure is within 0.1 Å of space group Cmcm.", "The lowest calculated mixture of competing phases rests on the fitted energy of W, with which that metal's compounds are usually off by 0.1 eV for each of its atoms, and seldom by over 0.3. Alloys and other metal-rich compounds of W are left out in r²SCAN+U, and one of them might lower the mixture.", "The magnetic order is undecided, since the lowest states are too close to rank with confidence.", "The gap depends on the order: in r²SCAN+U and on the same k-points, another state, with opposed spins and no net moment, has a gap that is 0.16 eV wider."]}, "run_times": {"this_property": ["r²SCAN+U finite-difference Γ-point phonons with their ground state (22 atoms, 60 k-points, spin-polarised): 19 min on 16 vCPUs (AMD EPYC).", "r²SCAN+U single point with Berry-phase polarisation, 37 runs (22 atoms, 100 k-points, spin-polarised): 80 s to 4.6 min each on 16 vCPUs, summing to 81 min.", "HSE06 single point (22 atoms, 16 k-points, spin-polarised): 4.3 min on 16 vCPUs (Intel Xeon).", "HSE06 DFPT permittivity and Born charges with their ground state (22 atoms, 16 k-points, spin-polarised): 23 min on 32 vCPUs (AMD EPYC).", "PBEsol+U single point, 4 runs (22 atoms, spin-polarised): from 12 s (16 k-points, light settings) to 29 s (36 k-points) on 4 vCPUs (AMD EPYC), summing to 79 s.", "PBEsol+U search for the lowest filling of the orbitals, 2 runs (22 atoms, 8 k-points, spin-polarised, light settings): 13 to 76 s each on 4 vCPUs (AMD EPYC).", "PBEsol+U relaxation, 2 runs (22 atoms, spin-polarised): 30 s (128 k-points, 2 steps) and 51 s (36 k-points, 13 steps) on 16 vCPUs (AMD EPYC).", "PBEsol+U single point with band energies, 2 runs (22 atoms, 128 k-points, spin-polarised): 19 s (bands at 5 k-points) and 34 s (bands at 53 k-points) on 16 vCPUs (AMD EPYC).", "PBEsol+U DFPT Γ-point phonons, permittivity and Born charges with their ground state (22 atoms, 60 k-points, 160-point k-mesh for the field's response in a reduced basis, spin-polarised): 43 min on 16 vCPUs (Intel Xeon).", "Together these used 53 vCPU-hours."]}}